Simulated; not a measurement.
{"formula": "Mg3Ag4Ga4", "space_group": "C2/m", "property": "plasma frequency and Fermi velocity", "method": {"name": "r²SCAN", "program": "The DFT code and BoltzTraP2 26.3.1", "known_error": "In our tests on 28 metals, its plasma frequencies missed the measured ones by 13% in the median and were mostly too high, most of all in the magnets Fe and FeSn, at 1.7 and 2.6 times the measured."}, "notes": ["The sums over the Fermi surface are at 300 K, without spin–orbit coupling. The plasma frequency is Drude's, unscreened. All electrons are taken to have one mean free path λ, which isn't calculated. Correlations that make electrons heavier are left out."], "caution": "Some of these results are doubtful; see the notes after them.", "structure": {"cell": {"a": 28.122, "b": 4.546, "c": 3.076, "beta": 95.77}, "sites": [["Mg", "2a", 0, 0, 0], ["Mg", "4i", 0.3618, 0, 0.8657], ["Ag", "4i", 0.0907, 0, 0.5829], ["Ag", "4i", 0.2681, 0, 0.2649], ["Ga", "4i", 0.1834, 0, 0.6792], ["Ga", "4i", 0.4546, 0, 0.4585]], "relaxed_in": "r²SCAN", "starting_structure": "a calculated one from the Alexandria database"}, "values": {"plasma_frequency_eV": 5.72, "rms_fermi_velocity_1e5_m_per_s": 8.45, "resistivity_times_mean_free_path_1e-16_ohm_m2": 13.9, "lowest_plasma_frequency_eV": 4.62, "highest_plasma_frequency_eV": 6.42, "resistivity_times_mean_free_path_along_best_axis_1e-16_ohm_m2": 11.6, "resistivity_times_mean_free_path_along_worst_axis_1e-16_ohm_m2": 20.2}, "ground_state": {"method": "r²SCAN", "program": "dft", "energy_above_hull_meV_per_atom": 23, "magnetic_order": "none"}, "notes_on_the_results": {"notes": ["The plasma frequency is 6.42 eV along c, 5.97 along b and 4.62 normal to the bc plane, with a root mean square of 5.72. On their own k-mesh, these sums have 0.31 states per eV and atom at the Fermi level.", "The resistivity times λ is 11.6 × 10⁻¹⁶ Ω m² along c, 12.5 along b and 20.2 normal to the bc plane, with a harmonic mean of 13.9.", "These figures aren't quite converged: between the two densest k-meshes that were used, the lowest, the middle and the highest plasma frequency differ by 0.12, 0.07 and 0.35 eV, and their root mean square by 3%.", "A check of the slopes at some points suggests that the interpolation makes the plasma frequency about 5% too low.", "The remaining notes are on the crystal's structure and ground state.", "The crystal's relaxation began in space group P-1 with 11 atoms in the primitive cell, and ended within 0.03 Å of the higher symmetry of space group C2/m."]}, "run_times": {"this_property": ["r²SCAN single point with band energies, 23 runs (11 atoms, 280 k-points): from 18 s (bands at 196 k-points) to 49 s (bands at 1,104 k-points) on 16 vCPUs, summing to 12 min.", "BoltzTraP2, band interpolation and Boltzmann transport, 3 runs (11 atoms, 9 bands): from 11 s (196 irreducible k-points) to 23 s (1,576 irreducible k-points) on 4 vCPUs (AMD EPYC), summing to 51 s.", "BoltzTraP2, band interpolation and Boltzmann transport, 2 runs (11 atoms, 9 bands): 54 s (4,418 irreducible k-points) and 6.9 min (12,618 irreducible k-points) on 32 vCPUs.", "Together these used 7.5 vCPU-hours."]}}